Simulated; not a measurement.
{"formula": "YCu2In", "space_group": "Fm-3m", "property": "surface energy and work function", "of": {"face": "(1 1 0)", "termination": "YCu2In, with YCu2In at 2.33 Å beneath it as cut"}, "method": {"name": "r²SCAN on a slab", "program": "dft", "known_error": "In our r²SCAN tests, work functions were 0.2 eV too low on average and up to 0.7 (37 faces of 16 crystals), and five elements' mean surface energies within 21% of measurement; compounds' are untested."}, "notes": ["The surface stress is rough: in our test on one face of a metal, it went from 0.8 to 1.9 N/m with the mesh and the thickness.", "The cut breaks 13.0 Cu–Cu (3.30 Å), 13.0 Cu–In (2.86 Å), 13.0 Y–Cu (2.86 Å) and 13.0 Y–In (3.30 Å) bonds per nm², for the two new faces together.", "The slab is bare and stoichiometric. A learned potential (PET-OMat) chose its cut and starting positions, from which r²SCAN relaxed it. A reconstruction may have been missed, and no other thickness was tried."], "structure": {"cell": {"a": 6.596}, "sites": [["Y", "4a", 0, 0, 0], ["Cu", "8c", 0.25, 0.25, 0.25], ["In", "4b", 0.5, 0.5, 0.5]], "relaxed_in": "r²SCAN", "starting_structure": "a measured one from the Crystallography Open Database", "slab": {"atoms": 28, "thickness_A": 16.3, "surface_cell": {"a": 4.66, "b": 6.6, "gamma": 90.0}}}, "values": {"surface_energy_J_per_m2": 1.33, "work_function_eV": 3.62, "tensile_surface_stress_averaged_over_directions_N_per_m": 1.8, "outer_atoms_move_out_from_slab_middle_A": {"Y": 0.16, "Cu": -0.09, "In": -0.04}}, "ground_state": {"method": "r²SCAN", "program": "dft", "energy_above_hull_meV_per_atom": 42, "magnetic_order": "none"}, "run_times": {"this_property": ["The learned potential PET-OMat, first guess at the structure, which DFT may not use (4 atoms): 7 s on 4 vCPUs (Intel Xeon).", "The learned potential PET-OMat, screening and relaxations of candidate slabs, 3 runs (at most 112 atoms): from 35 s (1 face) to 2.4 min (8 faces) on 16 vCPUs (AMD EPYC), summing to 3.6 min.", "r²SCAN relaxation in a fixed cell, 3 runs (cell with vacuum): from 25 s (16 atoms, 64 k-points, 5 steps) to 89 s (40 atoms, 36 k-points, 5 steps) on 16 vCPUs (Intel Xeon), summing to 2.6 min.", "r²SCAN single point, 3 runs (cell with vacuum): from 24 s (16 atoms, 144 k-points) to 78 s (40 atoms, 81 k-points) on 16 vCPUs (Intel Xeon), summing to 2.4 min.", "r²SCAN single point, 3 runs: from 52 s (4 atoms, 2,592 k-points) to 1.9 min (4 atoms, 3,024 k-points) on 4 vCPUs (Intel Xeon), summing to 4.4 min.", "Together these used 2.6 vCPU-hours.", "These runs were for 3 cuts of its faces together."]}}